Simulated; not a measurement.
{"formula": "CoIn", "space_group": "P6/mmm", "property": "plasma frequency and Fermi velocity", "method": {"name": "r²SCAN", "program": "The DFT code and BoltzTraP2 26.3.1", "known_error": "In our tests on 28 metals, its plasma frequencies missed the measured ones by 13% in the median and were mostly too high, most of all in the magnets Fe and FeSn, at 1.7 and 2.6 times the measured."}, "notes": ["BoltzTraP2 interpolated the bands from 168 irreducible k-points. The sums over the Fermi surface are at 300 K, without spin–orbit coupling. The plasma frequency is Drude's, unscreened. All electrons are taken to have one mean free path λ, which isn't calculated. Correlations that make electrons heavier are left out.", "These are the figures of the magnetic order that is given, and can change much with that order.", "The remaining notes are on the crystal's structure and ground state.", "r²SCAN puts the magnetic metals Cr, Fe and Co too low in energy beside many of their compounds, so one that has been made can seem unstable, most of all where that element is among its competing phases.", "r²SCAN can give a metal moments that are too large, or that the real one lacks, and can choose the wrong order."], "values": {"plasma_frequency_eV": 4.52, "rms_fermi_velocity_1e5_m_per_s": 5.2, "resistivity_times_mean_free_path_1e-16_ohm_m2": 15.4, "lowest_plasma_frequency_eV": 3.61, "highest_plasma_frequency_eV": 5.95, "resistivity_times_mean_free_path_along_best_axis_1e-16_ohm_m2": 9.81, "resistivity_times_mean_free_path_along_worst_axis_1e-16_ohm_m2": 21.5, "spin_polarisation_of_current_percent": 48}, "structure": {"cell": {"a": 5.207, "c": 4.535}, "sites": [["Co", "3f", 0.5, 0, 0], ["In", "1a", 0, 0, 0], ["In", "2d", "1/3", "2/3", 0.5]], "relaxed_in": "r²SCAN", "starting_structure": "a calculated one from the Alexandria database"}, "ground_state": {"method": "r²SCAN", "program": "dft", "energy_above_hull_meV_per_atom": 25, "magnetic_order": "ferromagnetic"}, "notes_on_the_results": {"notes": ["The plasma frequency is 3.61 eV in the ab plane and 5.95 along c, with a root mean square of 4.52.", "The resistivity times λ is 21.5 × 10⁻¹⁶ Ω m² in the ab plane and 9.81 along c, with a harmonic mean of 15.4.", "The mean plasma frequency is 3.89 eV for the majority spin and 2.31 eV for the minority spin, which add in squares. In these sums the two spins have 0.12 and 0.40 states per eV and atom, with root-mean-square velocities of 9.36 and 3.03 × 10⁵ m/s. With one relaxation time, the current's spin polarisation is 48%, in favour of the majority spin."]}, "run_times": {"this_property": ["r²SCAN single point with band energies (6 atoms, 1,200 k-points, bands at 72 k-points, spin-polarised): 28 s on 4 vCPUs (AMD EPYC).", "r²SCAN single point with band energies, 2 runs (6 atoms, 1,200 k-points, spin-polarised): 13 s (bands at 168 k-points) and 17 s (bands at 320 k-points) on 16 vCPUs (AMD EPYC).", "BoltzTraP2, band interpolation and Boltzmann transport, 2 runs (6 atoms, 8 bands): 16 s (72 irreducible k-points) and 16 s (168 irreducible k-points) on 4 vCPUs (AMD EPYC).", "Together these used 12 vCPU-minutes."]}}